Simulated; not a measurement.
{"formula": "CaIr6Ge3Si", "space_group": "P-6m2", "property": "electric field gradients and quadrupole couplings", "method": {"name": "r²SCAN", "program": "dft", "known_error": "These runs use's own PAW data, which differ from the ground state's."}, "notes": ["The gradients are for atoms at rest. Vzz is the tensor's principal value of largest size. A coupling is the size of eQVzz/h, for the isotope's tabulated quadrupole moment Q (Stone, IAEA, INDC(NDS)-0833, 2021). A site's number counts its element's sites in the structure's order.", "Spin–orbit coupling is left out, which can move the gradients at and beside Ir. In our tests it moved some heavy elements' by next to nothing, and Bi's in Bi₂Se₃ by over half."], "caution": "Some of these results are doubtful; see the notes after them.", "structure": {"cell": {"a": 7.134, "c": 3.839}, "sites": [["Ca", "1a", 0, 0, 0], ["Ir", "3j", 0.5308, 0.4692, 0], ["Ir", "3k", 0.2032, 0.7968, 0.5], ["Ge", "3k", 0.8069, 0.1931, 0.5], ["Si", "1c", "1/3", "2/3", 0]], "relaxed_in": "r²SCAN", "starting_structure": "a guess, made by putting other elements into another crystal's structure, and relaxing or resizing it with learned potentials"}, "values": {"sites": {"Ca": {"Vzz_1e21_V_per_m2": -1.5, "asymmetry": 0.0, "isotope": "43Ca", "quadrupole_coupling_size_MHz": 1.48, "highest_NQR_line_MHz": 0.317}, "Ir1": {"Vzz_1e21_V_per_m2": 14.2, "asymmetry": 0.43, "Vzz_axis": "at right angles to c", "isotope": "191Ir", "quadrupole_coupling_size_MHz": 279, "highest_NQR_line_MHz": 144}, "Ir2": {"Vzz_1e21_V_per_m2": 7.05, "asymmetry": 0.79, "Vzz_axis": "along c", "isotope": "191Ir", "quadrupole_coupling_size_MHz": 139, "highest_NQR_line_MHz": 76.5}, "Ge": {"Vzz_1e21_V_per_m2": 7.27, "asymmetry": 0.94, "isotope": "73Ge", "quadrupole_coupling_size_MHz": 34.4, "highest_NQR_line_MHz": 5.31}, "Si": {"Vzz_1e21_V_per_m2": 0.95, "asymmetry": 0.0}}}, "ground_state": {"method": "r²SCAN", "program": "dft", "energy_above_hull_meV_per_atom": 0, "magnetic_order": "none"}, "notes_on_the_results": {"notes": ["At Ir2, a coarser mesh of k-points changes the gradient by 5%.", "By Löwdin's projections in the DFT code, Ir1's d orbitals hold 8.06 electrons, and dxy + dx²−y² − (dxz + dyz)/2 − dz² is +0.04, with z along the axis of Vzz; Ir2's d orbitals hold 8.12 electrons, and dxy + dx²−y² − (dxz + dyz)/2 − dz² is −0.06, with z along the axis of Vzz. These counts move charge from anions to cations, so they compare only between sites with like neighbours, and to about 0.03 electron. A positive imbalance makes Vzz more positive, but uneven p orbitals, which aren't counted, often outweigh it.", "The gradient at Ir1 and Ir2 is less sure than the known error says.", "At Ca, Ge and Si, a coarser mesh of k-points may change the gradient by up to a quarter, or by 0.04 × 10²¹ V/m² where it is small.", "Where the asymmetry is near 1, Vzz's sign and axis say little."]}, "run_times": {"this_property": ["r²SCAN single point with electric field gradients (11 atoms, 1,377 k-points): 50 s on 4 vCPUs (Intel Xeon).", "r²SCAN single point with electric field gradients on a coarser k-mesh as a check (11 atoms, 637 k-points): 26 s on 4 vCPUs (Intel Xeon).", "r²SCAN single point (11 atoms, 637 k-points): 37 s on 4 vCPUs (AMD EPYC).", "Together these used 7.5 vCPU-minutes."]}}